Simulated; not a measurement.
{"formula": "AuSb", "space_group": "Cm", "property": "optical response and colour of a metal", "method": {"name": "r²SCAN", "program": "dft", "known_error": "In our tests on 21 metals, its reflectance near 633 nm missed the measured one by 4 percentage points in the median, but by 19 to 28 in copper, TiN and AuAl₂, and in an earlier test by 38 in VN."}, "notes": ["The spectrum is that of independent particles, without local fields or spin–orbit coupling. The free electrons' damping isn't calculated, but taken as 0.1 eV. The transitions between bands are smeared by 0.1 eV, and their lifetimes, which would smooth peaks and dips, are left out.", "A reflectance is a flat surface's at normal incidence, and the colour is that of its mirror reflection in daylight. They and ε are means over polarisations. The film is free-standing and has that mean ε, and the sunlight is AM1.5G. The sphere is far smaller than the wavelength, and a value for a range is a mean over photon energy.", "r²SCAN puts the filled d bands of Au too high, so any transitions from them begin too low, in a true metal by some tenths of an eV.", "The lowest plasmon is taken as the first energy at which ε₁ rises through zero with an ε₂ under 2, or under 5 if that zero is sharp. The strongest peak of energy loss can lie far higher. Over 8 eV ε₁ often grazes zero, so the plasmon can be many eV wide, and another zero could have counted. Its energy hasn't been tested against measurement."], "caution": "The crystal's structure or ground state is in some doubt; see the notes after the results.", "structure": {"cell": {"a": 12.206, "b": 4.01, "c": 6.98, "beta": 124.41}, "sites": [["Au", "2a", 0, 0, 0], ["Au", "2a", 0.1712, 0, 0.5002], ["Au", "2a", 0.5016, 0, 0.4867], ["Sb", "2a", 0.3512, 0, 0.0105], ["Sb", "2a", 0.6419, 0, 0.9673], ["Sb", "2a", 0.8279, 0, 0.4884]], "relaxed_in": "r²SCAN", "starting_structure": "a calculated one from the Alexandria database"}, "values": {"unscreened_plasma_energy_of_free_electrons_eV": 6.52, "least_unscreened_plasma_energy_over_polarisations_eV": 5.51, "polarisation_of_plasmon_and_onset": "in the direction in which the crystal conducts best", "lowest_plasmon_eV": 10.39, "interband_onset_eV": null, "reflectance_percent": {"450 nm": 83, "550 nm": 83, "633 nm": 82, "650 nm": 82}, "permittivity_at_633_nm": {"ε1": -34, "ε2": 27}, "interband_ε2": {"0.5 eV": 117, "0.75 eV": 105, "1 eV": 102, "1.25 eV": 68, "1.5 eV": 49, "2 eV": 25, "3 eV": 6.9, "5 eV": 3.2}, "plasmonic_quality_−ε1/ε2_at_633_nm": 1.3, "colour_CIELAB": {"L*": 93, "a*": 0, "b*": 0, "C*": 1}, "sunlight_absorbed_by_an_opaque_piece_percent": 17, "daylight_through_a_10_nm_film_percent": 13, "width_of_hyperbolic_range_eV": 0.0, "absorption_of_a_small_sphere_in_water_um2_per_um3": {"400 to 700 nm": 6.5, "700 to 1350 nm": 1.6}, "mean_interband_ε2_from_800_to_2500_nm": 87}, "ground_state": {"method": "r²SCAN", "program": "dft", "energy_above_hull_meV_per_atom": 39, "magnetic_order": "none"}, "notes_on_the_results": {"notes": ["The free electrons' plasma energy is 6.52 eV (7.5 along b, 6.4 at 16° from a and 5.5 at 50° from c). The plasmon is given for light polarised in the direction in which the crystal conducts best. With the transitions between bands, the lowest plasmon lies at 10.39 eV, where that polarisation's ε₁ rises through zero and ε₂, with the free electrons' part, is 1.6.", "For light polarised in the direction in which the crystal conducts best, the ε₂ of the transitions between bands is already over 1 at 0.3 eV, the lowest energy that is looked at, so no onset is given. A clear window, in which it stays under 1 just above the plasmon, is looked for only where the plasmon lies under 5 eV.", "At 633 nm, depending on the polarisation, the reflectance runs from 81 to 83%, a contrast of 2 points.", "The absorption of a small sphere of it in water has no strong, clear peak between 0.5 and 5 eV, but rises to 157 μm² per μm³ by 5 eV. The sphere's plasmon needs ε₁ near −3.5 and a small ε₂.", "From 0.50 eV to 0.86 eV, ε₁ is negative for one polarisation and positive for another. But to count as hyperbolic it has to be larger in size than ε₂ in both, and no such range is 0.05 eV wide. Within that stretch it comes nearest at 0.68 eV, where ε is −116 + 102i along b and 37 + 144i nearly perpendicular to the ab plane.", "The remaining notes are on the crystal's structure and ground state.", "Another structure of this formula, one from Alexandria in space group Fm-3m, lies 12 meV per atom below the crystal."]}, "run_times": {"this_property": ["r²SCAN single point with independent-particle optics (6 atoms, 480 k-points, 240-point k-mesh for the optics, 93 bands, k·p interpolation between the k-points): 4.3 min on 4 vCPUs (Intel Xeon)."]}}